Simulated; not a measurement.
{"material": "amorphous SiO₂/largely crystalline HfO₂ with an oxide layer of 75% Yb and 25% Ta", "family": "dipole layers between amorphous silica and largely crystalline hafnia", "design": {"dopant": "Yb", "codopant": "Ta", "share": 25}, "added_cations_1e14_per_cm2": {"Ta": 1.81, "Yb": 5.44}, "method": "Learned potentials made this structure. NEP89 quenched the two films, and PET-MAD relaxed them, and then, with every mass set to 25 u, melted the middle of the stack at 5000 K, held it at 3200 K for 4.5 ps, cooled it to 1400 K in 9 ps and then to 100 K, and relaxed it. r²SCAN in VASP at 420 eV (PAW, Γ point, dipole correction) then relaxed it for up to 12 steps, towards 0.12 eV/Å. Atoms tagged 0 stayed where the potentials put them, and those tagged 2 moved as one body. A threshold shift is the vacuum step of a blank, which is the same stack with a layer of HfO₂, less this stack's. The learned potential is poor for open 4f shells, so it melted Lu in place of Yb, and only the DFT relaxation tells the two apart. There Yb is trivalent, with its 4f electrons held in the core, so their levels are left out of the gap. Our DFT code has no PAW file of Eu, Gd or Yb with 4f in the core, so VASP calculated these cells. The undoped ones are our DFT code's.", "check_against_measurements": "This method missed its check: for six elements, differences between mean shifts were 0.32 V off, where 0.25 was allowed and predicting no change gives 0.44. That supports a large change's direction, and not its size. The other quantities are unchecked. No measured shift was compared for Yb.", "limits": "There is no silicon channel, gate metal or fixed charge, and the layer was put at the interface by hand. The potentials have no explicit long-range electrostatics. PET-MAD's energies favour large dipoles more than r²SCAN's do, so it probably exaggerates differences between layers. The slab's free faces can set its gap. The melt's height is fixed by an assumed volume for each oxide, which the added thickness mostly repeats.", "note": "This is one small glass. Its step scatters from glass to glass by 0.6 to 1.2 V, depending on the layer, so only the mean of many is a prediction. A state's shares are of its weight inside VASP's PAW spheres, and another division would give other shares.", "zero_of_the_shifts": "The blank only adds HfO₂ to HfO₂, which should shift nothing, yet its vacuum step lies 0.26 ± 0.05 V from that of the stack with no layer, for an unknown cause. So the zero of these shifts is unsure by about that much, and those from the blank were mostly more negative than the measured ones.", "threshold_shift_of_all_cells_V": {"mean": 0.003, "standard_error": 0.075, "cells": 128, "mean_from_the_stack_with_no_layer": 0.268}, "r2SCAN": {"vacuum_step_hafnia_less_silica_eV": -2.947, "slab_gap_eV": 3.248, "highest_filled_state_shares": {"O": 0.96, "Si": 0.01, "Hf": 0.0, "Yb": 0.03, "Ta": 0.0}, "lowest_empty_state_shares": {"O": 0.14, "Si": 0.0, "Hf": 0.85, "Yb": 0.0, "Ta": 0.0}, "threshold_shift_V": 1.302, "largest_force_left_eV_per_angstrom": 0.313, "dopants": {"Ta": {"effective_coordination_number": 4.62, "oxygen_bond_angstrom": 1.915, "share_of_its_oxygens_on_Si": 0.11, "share_of_its_oxygens_on_Hf": 0.67}, "Yb": {"effective_coordination_number": 4.82, "oxygen_bond_angstrom": 2.174, "share_of_its_oxygens_on_Si": 0.39, "share_of_its_oxygens_on_Hf": 0.48}}, "Si_O_Si_bridges": 43, "oxygens_on_one_Si": 10, "O_O_bonds": 0}, "structure_from_the_learned_potentials": {"cell_angstrom": [10.5, 10.5, 30.0], "elements": "O O O O O O Si Si Si O O O Si O Si Si Si Si O O O O O Si O O O Si O O Si O O O Si O O O Si O O Si O O O O O Si Si O Si O O O O O Si O O Si O Si O Si Si Si O O Si O O O O Hf Hf O Hf Hf O O Hf O O O Hf O O O O O O O Hf O Hf O O O O O Hf Hf O O O Hf Hf Hf O Hf O Hf O O O Hf O Hf O O O O O Hf O O O O O Hf O O Hf O Hf O O O Hf O O Hf Hf O O Yb O O Yb Yb O Ta O O O O O O O Yb O O Ta Yb O Yb", "tags": "1100110000001101000110000111010110110110110000010000101110000101010101111222211212222121212221212122212221121111211212122121111222121111111122121111111111111111111111", "positions_angstrom": [[10.385, 6.573, 12.764], [3.346, 5.526, 10.906], [2.245, 6.961, 6.285], [9.739, 0.756, 5.498], [1.523, 0.793, 11.459], [5.606, 10.227, 10.976], [4.377, 3.445, 7.066], [8.325, 4.834, 6.847], [2.793, 5.748, 7.213], [3.972, 4.904, 6.434], [1.731, 2.239, 9.136], [9.006, 8.667, 5.826], [5.441, 8.734, 11.599], [6.873, 8.064, 11.69], [6.05, 4.673, 9.074], [10.103, 7.984, 13.595], [5.438, 9.182, 6.902], [8.047, 7.608, 6.623], [8.058, 1.578, 7.269], [3.01, 2.911, 11.297], [4.282, 7.958, 10.725], [2.16, 9.079, 8.036], [0.265, 2.458, 7.075], [9.608, 6.411, 8.858], [4.755, 3.789, 8.626], [6.961, 4.045, 10.257], [2.778, 4.747, 13.257], [1.04, 9.727, 11.665], [3.973, 8.956, 6.227], [8.932, 4.27, 12.105], [6.451, 1.424, 7.147], [5.102, 3.861, 14.328], [6.71, 2.781, 12.475], [10.213, 9.863, 7.705], [10.053, 5.372, 11.719], [0.932, 4.577, 11.413], [1.187, 9.284, 5.628], [5.612, 6.109, 9.605], [5.969, 2.553, 13.883], [9.506, 5.06, 7.959], [9.46, 6.09, 10.399], [2.515, 4.401, 11.696], [5.422, 9.258, 8.546], [1.712, 4.614, 7.685], [3.032, 2.526, 6.953], [6.487, 8.022, 6.496], [5.645, 2.652, 6.435], [4.111, 6.567, 9.942], [9.346, 2.083, 6.409], [3.34, 6.514, 8.526], [2.411, 8.58, 6.5], [6.914, 4.845, 7.693], [0.757, 7.97, 14.798], [8.411, 7.38, 8.232], [0.522, 9.392, 10.166], [10.287, 9.338, 12.671], [2.48, 1.624, 10.434], [0.404, 7.352, 8.629], [8.251, 6.157, 5.91], [1.647, 2.975, 7.707], [6.047, 0.08, 6.343], [3.689, 4.617, 14.605], [5.942, 1.275, 8.68], [7.302, 4.176, 11.859], [10.173, 9.781, 6.084], [5.126, 0.114, 9.484], [8.738, 3.546, 5.925], [3.627, 0.685, 9.762], [0.667, 8.96, 8.649], [6.666, 5.395, 12.653], [2.239, 8.868, 12.254], [5.034, 1.273, 14.032], [4.943, 8.641, 13.208], [2.021, 4.417, 22.969], [9.018, 4.411, 22.975], [0.269, 0.275, 22.678], [0.274, 7.0, 24.071], [7.115, 8.385, 20.336], [5.335, 9.436, 20.844], [7.272, 5.526, 22.691], [9.157, 0.062, 18.862], [7.272, 0.277, 22.685], [5.524, 5.856, 24.502], [0.254, 2.997, 22.487], [3.77, 1.747, 24.07], [9.112, 4.159, 20.776], [2.019, 0.607, 24.488], [7.223, 2.378, 14.979], [5.518, 3.045, 24.455], [2.014, 9.368, 20.87], [2.029, 8.3, 24.434], [3.788, 8.249, 22.482], [0.266, 1.748, 24.07], [8.71, 9.022, 17.521], [3.779, 7.002, 24.07], [6.389, 8.228, 15.639], [9.025, 8.298, 24.448], [6.05, 6.158, 17.284], [2.025, 5.86, 24.494], [2.013, 3.047, 24.437], [5.525, 9.662, 22.966], [0.433, 8.029, 20.395], [9.021, 0.602, 24.495], [3.774, 0.277, 22.676], [5.529, 8.298, 24.445], [7.354, 2.666, 20.455], [5.329, 0.009, 18.804], [5.524, 4.411, 22.978], [2.101, 6.839, 20.539], [3.733, 2.778, 20.339], [10.495, 6.571, 19.111], [5.859, 5.517, 19.262], [5.516, 0.602, 24.493], [5.328, 0.606, 16.92], [7.706, 6.647, 19.269], [7.268, 1.748, 24.077], [5.474, 4.146, 20.799], [9.02, 9.661, 22.968], [2.04, 1.597, 20.717], [9.027, 5.855, 24.499], [3.778, 2.998, 22.489], [7.267, 10.297, 19.553], [3.776, 5.524, 22.686], [2.01, 0.143, 19.284], [3.997, 6.388, 18.952], [8.91, 4.008, 16.85], [7.381, 3.984, 18.938], [9.012, 3.045, 24.453], [7.266, 2.995, 22.492], [2.023, 9.666, 22.962], [0.556, 9.206, 18.686], [0.271, 5.523, 22.685], [3.859, 7.923, 20.394], [2.031, 4.144, 20.836], [0.296, 2.772, 20.343], [5.584, 1.721, 20.049], [2.919, 3.807, 15.743], [9.129, 9.067, 20.668], [2.034, 5.423, 19.018], [5.644, 6.923, 20.718], [0.268, 8.248, 22.485], [7.277, 7.002, 24.077], [9.132, 5.095, 18.577], [7.278, 8.246, 22.487], [3.957, 6.199, 14.986], [6.826, 7.221, 13.541], [8.668, 7.89, 14.275], [1.973, 6.614, 17.332], [5.165, 9.985, 15.052], [4.036, 7.255, 16.892], [8.924, 6.494, 16.945], [7.35, 7.627, 17.134], [9.033, 1.574, 20.447], [3.465, 3.894, 18.689], [0.391, 1.259, 18.789], [3.469, 8.902, 15.622], [3.592, 9.216, 18.793], [6.074, 8.514, 18.376], [0.42, 4.07, 18.768], [0.183, 7.747, 16.921], [3.535, 1.303, 18.697], [5.789, 3.478, 17.137], [7.491, 2.848, 16.766], [2.833, 7.829, 13.907], [8.139, 1.398, 17.735], [3.997, 2.559, 16.962]]}, "structure_after_r2SCAN": {"cell_angstrom": [10.5, 10.5, 30.0], "elements": "O O O O O O Si Si Si O O O Si O Si Si Si Si O O O O O Si O O O Si O O Si O O O Si O O O Si O O Si O O O O O Si Si O Si O O O O O Si O O Si O Si O Si Si Si O O Si O O O O Hf Hf O Hf Hf O O Hf O O O Hf O O O O O O O Hf O Hf O O O O O Hf Hf O O O Hf Hf Hf O Hf O Hf O O O Hf O Hf O O O O O Hf O O O O O Hf O O Hf O Hf O O O Hf O O Hf Hf O O Yb O O Yb Yb O Ta O O O O O O O Yb O O Ta Yb O Yb", "tags": "1100110000001101000110000111010110110110110000010000101110000101010101111222211212222121212221212122212221121111211212122121111222121111111122121111111111111111111111", "positions_angstrom": [[10.391, 6.531, 12.729], [3.325, 5.569, 10.948], [2.245, 6.961, 6.285], [9.739, 0.756, 5.498], [1.544, 0.792, 11.473], [5.655, 10.221, 10.966], [4.377, 3.445, 7.066], [8.325, 4.834, 6.847], [2.793, 5.748, 7.213], [3.972, 4.904, 6.434], [1.731, 2.239, 9.136], [9.006, 8.667, 5.826], [5.524, 8.708, 11.533], [6.965, 8.043, 11.616], [6.05, 4.673, 9.074], [10.191, 7.931, 13.581], [5.438, 9.182, 6.902], [8.047, 7.608, 6.623], [8.058, 1.578, 7.269], [3.037, 2.917, 11.277], [4.32, 7.962, 10.706], [2.16, 9.079, 8.036], [0.265, 2.458, 7.075], [9.608, 6.411, 8.858], [4.755, 3.789, 8.626], [6.958, 4.016, 10.248], [2.748, 4.695, 13.263], [1.081, 9.718, 11.663], [3.973, 8.956, 6.227], [8.919, 4.241, 12.115], [6.451, 1.424, 7.147], [5.086, 3.801, 14.338], [6.696, 2.73, 12.468], [10.213, 9.863, 7.705], [10.05, 5.323, 11.692], [0.931, 4.539, 11.386], [1.187, 9.284, 5.628], [5.608, 6.096, 9.625], [5.952, 2.505, 13.875], [9.506, 5.06, 7.959], [9.446, 6.06, 10.394], [2.512, 4.39, 11.684], [5.422, 9.258, 8.546], [1.712, 4.614, 7.685], [3.032, 2.526, 6.953], [6.487, 8.022, 6.496], [5.645, 2.652, 6.435], [4.106, 6.565, 9.938], [9.346, 2.083, 6.409], [3.34, 6.514, 8.526], [2.411, 8.58, 6.5], [6.914, 4.845, 7.693], [0.883, 7.861, 14.741], [8.411, 7.38, 8.232], [0.545, 9.386, 10.174], [10.342, 9.309, 12.693], [2.489, 1.623, 10.428], [0.404, 7.352, 8.629], [8.251, 6.157, 5.91], [1.647, 2.975, 7.707], [6.047, 0.08, 6.343], [3.66, 4.542, 14.605], [5.942, 1.275, 8.68], [7.293, 4.124, 11.842], [10.173, 9.781, 6.084], [5.135, 0.113, 9.482], [8.738, 3.546, 5.925], [3.641, 0.676, 9.788], [0.667, 8.96, 8.649], [6.632, 5.346, 12.625], [2.286, 8.854, 12.245], [4.996, 1.236, 14.06], [5.044, 8.57, 13.153], [2.119, 4.191, 22.834], [9.116, 4.184, 22.841], [0.368, 0.049, 22.543], [0.373, 6.774, 23.936], [7.225, 8.179, 20.2], [5.442, 9.213, 20.722], [7.37, 5.3, 22.556], [9.246, -0.103, 18.748], [7.37, 0.051, 22.55], [5.622, 5.63, 24.367], [0.352, 2.771, 22.352], [3.869, 1.521, 23.936], [9.205, 3.937, 20.685], [2.118, 0.381, 24.353], [7.205, 2.304, 14.959], [5.616, 2.819, 24.32], [2.106, 9.177, 20.752], [2.128, 8.074, 24.299], [3.886, 8.023, 22.347], [0.364, 1.522, 23.935], [8.816, 8.848, 17.435], [3.877, 6.776, 23.935], [6.432, 8.102, 15.546], [9.123, 8.071, 24.313], [6.172, 6.001, 17.172], [2.123, 5.634, 24.359], [2.111, 2.821, 24.302], [5.623, 9.436, 22.831], [0.541, 7.842, 20.267], [9.119, 0.376, 24.36], [3.872, 0.051, 22.541], [5.627, 8.072, 24.31], [7.46, 2.452, 20.34], [5.437, -0.18, 18.71], [5.622, 4.185, 22.843], [2.204, 6.656, 20.4], [3.83, 2.582, 20.202], [10.582, 6.386, 19.018], [5.975, 5.302, 19.116], [5.614, 0.376, 24.358], [5.48, 0.459, 16.849], [7.818, 6.443, 19.154], [7.367, 1.522, 23.943], [5.561, 3.944, 20.662], [9.118, 9.435, 22.834], [2.148, 1.404, 20.595], [9.126, 5.629, 24.364], [3.877, 2.772, 22.354], [7.37, 10.113, 19.447], [3.874, 5.298, 22.551], [2.118, -0.049, 19.177], [4.106, 6.145, 18.849], [8.962, 3.858, 16.745], [7.519, 3.779, 18.836], [9.11, 2.819, 24.318], [7.365, 2.769, 22.358], [2.121, 9.44, 22.827], [0.673, 9.022, 18.572], [0.369, 5.297, 22.55], [3.976, 7.693, 20.278], [2.122, 3.951, 20.724], [0.394, 2.581, 20.222], [5.682, 1.516, 19.957], [2.918, 3.718, 15.757], [9.23, 8.86, 20.55], [2.121, 5.235, 18.89], [5.761, 6.719, 20.564], [0.367, 8.022, 22.35], [7.375, 6.776, 23.942], [9.235, 4.93, 18.452], [7.376, 8.02, 22.352], [3.96, 6.111, 14.983], [6.939, 7.182, 13.458], [8.772, 7.833, 14.322], [2.076, 6.505, 17.28], [5.256, 9.89, 14.963], [4.142, 7.178, 16.842], [9.047, 6.33, 16.838], [7.464, 7.467, 16.987], [9.136, 1.375, 20.344], [3.454, 3.658, 18.564], [0.496, 1.066, 18.707], [3.583, 8.822, 15.549], [3.708, 9.002, 18.691], [6.192, 8.333, 18.268], [0.497, 3.893, 18.663], [0.288, 7.59, 16.827], [3.65, 1.097, 18.579], [5.81, 3.338, 17.199], [7.532, 2.709, 16.754], [2.95, 7.752, 13.81], [8.264, 1.236, 17.648], [4.06, 2.384, 16.819]]}, "run_times": ["melt and quench of 2 cells with the learned potential PET-MAD, 64 runs (166 atoms): 2,061 to 5,567 s each on 4 vCPUs (AMD EPYC, Intel Xeon).", "r²SCAN relaxation in VASP, 128 runs (166 atoms): 935 to 7,889 s each on 16 vCPUs (AMD EPYC, Intel Xeon).", "HSE06 single point in VASP, 4 runs (166 atoms): 1,552 to 1,945 s each on 16 vCPUs (AMD EPYC)."]}